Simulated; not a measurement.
{"series": "CH3C(O)NCH*, on the clean faces of conductors", "what_changes": "the face", "about": "These values are gathered from the members' own records, and the series may have further members that aren't given here. A pair of members is compared in the methods that have both. The methods disagree on it if two put it in opposite orders, each by more than any stated margin, and it's otherwise too close to tell if one is within that margin. Signs are counted likewise. A percentage is null where the mean size is within the margin. Agreement between methods doesn't show that they're right.", "quantities": [{"quantity": "the energy of 3 CH4(g) + NH3(g) + H2O(g) → CH3C(O)NCH* + 6.5 H2(g), in eV", "methods_and_checks": ["Plane-wave PAW DFT. rev-vdW-DF2 made the structures and vibrations, from starts that learned potentials proposed, and r²SCAN+rVV10, optB88-vdW and RPBE are single points on those structures. optB88-vdW is close kin to rev-vdW-DF2, so their agreement shows little, and RPBE has no dispersion, so it binds large fragments too weakly. A star marks what is adsorbed. Each fragment is alone in its cell on a clean face, where a film that grows is crowded and rough. Energies are electronic, with no zero-point energy unless they say so. Against 9 binding energies of H, O and small molecules on Ru, Rh and Ir, derived from measurements, the mean absolute error was 0.33 eV (29% of the mean size) in rev-vdW-DF2, 0.49 (43%) in r²SCAN+rVV10, 0.33 (29%) in optB88-vdW and 0.29 (25%) in RPBE. In rev-vdW-DF2, all of them were too strong. RPBE's error is mostly that of NH₃ and two alkanes, which it binds too weakly or not at all. In rev-vdW-DF2, 7 differences between them of over 0.2 eV (0.61 on average) were 25% off, and 100% had the right sign. So rev-vdW-DF2 missed our pass mark (0.2 eV and 25%, with differences under 50% off and 85% right in sign). Trends between faces are barely tested. No measured case had a halogen, a precursor or a large ligand, or was on Mo or a compound."], "members": [{"member": "Co(0001)", "rev-vdW-DF2": 3.22, "r²SCAN+rVV10": 3.77, "optB88-vdW": 3.16, "RPBE": 4.97}, {"member": "Cu(111)", "rev-vdW-DF2": 4.6, "r²SCAN+rVV10": 4.8, "optB88-vdW": 4.49, "RPBE": 6.14}, {"member": "Ir(111)", "rev-vdW-DF2": 3.08, "r²SCAN+rVV10": 3.34, "optB88-vdW": 3.09, "RPBE": 4.82}, {"member": "Ni(111)", "rev-vdW-DF2": 3.36, "r²SCAN+rVV10": 3.64, "optB88-vdW": 3.29, "RPBE": 5.05}, {"member": "Rh(111)", "note": "In DFT 1 of its 5 starts didn't stay whole, and the lowest of those became CH3C(O)NC* + H*, so this minimum may be a high and short-lived one, whose energy is no guide to how strongly the face binds it.", "rev-vdW-DF2": 3.09, "r²SCAN+rVV10": 3.36, "optB88-vdW": 3.05, "RPBE": 4.79}, {"member": "Ru(0001)", "rev-vdW-DF2": 2.61, "r²SCAN+rVV10": 2.95, "optB88-vdW": 2.58, "RPBE": 4.32}, {"member": "Ru(10-15)", "rev-vdW-DF2": 2.35, "r²SCAN+rVV10": 2.72, "optB88-vdW": 2.27, "RPBE": 3.95}], "agreement": {"margin": 0.05, "all methods but RPBE": {"on_each_member's_sign": {"agree": 7, "disagree": 0}, "on_each_pair's_order": {"agree": 19, "disagree": 1, "too_close_to_tell": 1}}, "all methods": {"on_each_member's_sign": {"agree": 7, "disagree": 0}, "on_each_pair's_order": {"agree": 19, "disagree": 1, "too_close_to_tell": 1}}, "r²SCAN+rVV10 against rev-vdW-DF2": {"on_each_member's_sign": {"agree": 7, "disagree": 0}, "on_each_pair's_order": {"agree": 19, "disagree": 1, "too_close_to_tell": 1}, "mean_difference": 0.324, "mean_absolute_difference_as_percent_of_the_mean_size": 10.2, "mean_absolute_difference_in_changes_between_members_as_percent_of_their_mean_size": 16.0}, "optB88-vdW against rev-vdW-DF2": {"on_each_member's_sign": {"agree": 7, "disagree": 0}, "on_each_pair's_order": {"agree": 20, "disagree": 0, "too_close_to_tell": 1}, "mean_difference": -0.0543, "mean_absolute_difference_as_percent_of_the_mean_size": 1.8, "mean_absolute_difference_in_changes_between_members_as_percent_of_their_mean_size": 5.8}, "RPBE against rev-vdW-DF2": {"on_each_member's_sign": {"agree": 7, "disagree": 0}, "on_each_pair's_order": {"agree": 20, "disagree": 0, "too_close_to_tell": 1}, "mean_difference": 1.68, "mean_absolute_difference_as_percent_of_the_mean_size": 52.6, "mean_absolute_difference_in_changes_between_members_as_percent_of_their_mean_size": 11.1}}}]}